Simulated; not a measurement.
{"fragment": "Rh(cyclo[CCHCHCHCH])(C2H4)2", "formula": "RhC9H12", "face": "RhAl(110)", "about": "Part of a network of reactions for the thermal atomic layer deposition of RhAl on itself. The slab was cut from the crystal at rev-vdW-DF2's lattice (a = 2.990 Å), and is 6.4 Å thick, with its lowest 50% of atoms held and Al and Rh outermost. In rev-vdW-DF2 it had the lowest surface energy of 8 endings of 5 low-index faces that aren't polar, each in its smallest cell, at chemical potentials midway between those of the film's equilibria with its two neighbouring solids. In rev-vdW-DF2's tests of this slab with Cl, CO and an adatom, a finer k-mesh than the energies' moved an energy of adsorption by up to 0.04 eV (2.3%), a wider cell (where the site was the same) by 0.009 eV (0.5%), and more held layers by 0.06 eV (3.7%), where the percentages are of those energies' mean size.", "method": "Plane-wave PAW DFT. rev-vdW-DF2 made the structures and vibrations, from starts that learned potentials proposed, and r²SCAN+rVV10, optB88-vdW and RPBE are single points on those structures. optB88-vdW is close kin to rev-vdW-DF2, so their agreement shows little, and RPBE has no dispersion, so it binds large fragments too weakly. A star marks what is adsorbed. Each fragment is alone in its cell on a clean face, where a film that grows is crowded and rough. Energies are electronic, with no zero-point energy unless they say so. The slab is Al56Rh56, with its lowest 56 atoms held, in a cell of 1.77 nm² by 25 Å, with a dipole correction. Its k-mesh is 2×2 shifted for structures and 2×2 shifted for energies, which are extrapolated from a Gaussian smearing of 0.2 eV. Each energy had a search for lower electronic states. rev-vdW-DF2's also tested for a magnet, and the other methods have spin only where it found one. Free molecules and solids were relaxed in rev-vdW-DF2 too, in cells and meshes of their own, and each method has one cutoff for them and the slab. Atoms count as bonded within 1.22 times the sum of their covalent radii plus 0.1 Å, and hollows of different stacking aren't told apart. Wavenumbers are with the slab held still, so by the reduced mass the stretch of a bond to one of its atoms is too low, by up to about half where that atom is much the lighter.", "search": "The learned potential PET-MAD relaxed 112 starts, which were made by docking it at random sites. It then tried 96 changes to the lowest. Another learned potential relaxed 144 more starts. DFT relaxed 4 of the proposed structures.", "known_errors": ["Against 9 binding energies of H, O and small molecules on Ru, Rh and Ir, derived from measurements, the mean absolute error was 0.33 eV (29% of the mean size) in rev-vdW-DF2, 0.49 (43%) in r²SCAN+rVV10, 0.33 (29%) in optB88-vdW and 0.29 (25%) in RPBE. In rev-vdW-DF2, all of them were too strong. RPBE's error is mostly that of NH₃ and two alkanes, which it binds too weakly or not at all. In rev-vdW-DF2, 7 differences between them of over 0.2 eV (0.61 on average) were 25% off, and 100% had the right sign. So rev-vdW-DF2 missed our pass mark (0.2 eV and 25%, with differences under 50% off and 85% right in sign). Trends between faces are barely tested. No measured case had a halogen, a precursor or a large ligand, or was on Mo or a compound.", "In all 26 whole reactions that were checked against tabulated enthalpies (of metal halides, carbonyls and RuO₄), all four methods put the way from the gaseous precursor to the film too far uphill, by a mean 1.6 to 1.9 eV a molecule (47% to 57% of the mean size). Their spread doesn't show this error, and how it's shared among the steps is unknown.", "A random 75 early fragments were searched again, about three times as hard and from another seed. In rev-vdW-DF2 that found a state over 0.1 eV lower (3% of a mean formation energy) in 6 of them, by at most 0.8 eV. The larger ones among them had had about 50 to 65 starts on PET-MAD, where later ones have 112."], "first_starts_that_became_something_else_on_PET-MAD": {"Rh(cyclo[C(CH2CH2)CHCHCHCH])(C2H4)*": 3, "Rh(C2H4)2* + cyclo[CCHCHCHCH]*": 2, "Rh(cyclo[CCCHCHCH])(C2H4)2* + H*": 1}, "formation_energy_eV": {"reaction": "Rh(solid) + 9 CH4(g) → Rh(cyclo[CCHCHCHCH])(C2H4)2* + 12 H2(g)", "rev-vdW-DF2": 9.07, "r²SCAN+rVV10": 9.91, "optB88-vdW": 9.03, "RPBE": 12.07, "range": "3.04 eV, 30% of their mean size (0.88 eV without RPBE)", "signs": "agree"}, "in_rev-vdW-DF2": {"bonded": "Rh to 2 Al and 2 Rh; C to 1 Al (×3); C to 1 Rh (×2)", "bonds_to_the_slab_Å": {"Rh1–Al(s)": [2.43, 2.49], "Rh1–Rh(s)": [2.86, 3.1], "C14–Al(s)": [2.14], "C15–Rh(s)": [2.38], "C17–Al(s)": [2.46], "C19–Al(s)": [2.45], "C21–Rh(s)": [2.4]}, "own_bonds_Å": {"Rh1–C2": 2.26, "Rh1–C5": 2.21, "C2–C5": 1.4, "Rh1–C8": 2.19, "Rh1–C11": 2.16, "C8–C11": 1.42, "Rh1–C14": 2.14, "C14–C15": 1.44, "C15–C17": 1.45, "C17–C19": 1.41, "C14–C21": 1.45, "C19–C21": 1.44}, "bader_charge_e": -1.46, "bader_charges_e": {"Rh1": -0.29, "C2": -0.1, "C5": -0.08, "C8": -0.15, "C11": -0.11, "C14": -0.46, "C15": -0.14, "C17": -0.19, "C19": -0.19, "C21": -0.16}, "work_function_eV": {"clean": 5.02, "with_it": 4.53}, "d_band_centre_of_the_bonded_atoms_when_clean_eV": -1.62, "largest_move_of_a_slab_atom_Å": 0.12, "wavenumbers_cm-1": "59 62 70 80 111 116 133 164 183 205 215 229 234 250 303 319 361 391 446 572 609 628 634 650 709 761 785 808 810 820 826 834 870 872 900 920 940 977 980 1034 1074 1125 1155 1158 1184 1221 1247 1287 1336 1383 1388 1414 1452 1492 2838 2984 3009 3010 3034 3036 3038 3084 3084 3092 3098 3129", "poses_and_their_eV_above_it_on_the_structures_mesh": [["Rh to 2 Al and 2 Rh; C to 1 Al (×3); C to 1 Rh (×2)", 0.0], ["Rh to 2 Al and 2 Rh; C to 1 Rh (×3); C to 1 Al", 0.1], ["Rh to 2 Al and 2 Rh; C to 1 Rh (×3); C to 1 Al", 0.18]], "structure_Å": "Rh1 0.00 0.00 1.91; C2 0.76 -1.90 2.86; H3 1.69 -2.23 2.40; H4 -0.05 -2.64 2.85; C5 0.76 -0.86 3.80; H6 1.69 -0.36 4.07; H7 -0.04 -0.79 4.54; C8 -1.99 -0.28 2.76; H9 -1.98 -1.10 3.49; H10 -2.87 -0.32 2.09; C11 -1.49 1.00 3.10; H12 -1.05 1.20 4.08; H13 -1.91 1.89 2.62; C14 1.80 1.15 1.95; C15 1.88 2.59 2.04; H16 1.01 3.22 2.27; C17 3.25 2.97 2.30; H18 3.59 3.98 2.54; C19 4.03 1.81 2.29; H20 5.10 1.75 2.52; C21 3.17 0.68 2.03; H22 3.45 -0.36 2.23; Al(s) 1.30 0.72 -0.09; Al(s) -1.18 -1.06 0.07; Rh(s) -1.15 1.62 -0.14; Rh(s) 1.32 -1.91 -0.15; Rh(s) 1.32 3.40 -0.13; Al(s) 3.82 2.51 -0.04; Rh(s) 3.82 -0.15 -0.13"}, "notes_on_the_results": {"doubts": ["It has a ring that lies on the slab, and holds its Rh by only one carbon, so it's well on the way to splitting."]}, "run_times": ["a search for a fragment's poses with the learned potential PET-MAD (134 atoms): 1,186 s on 16 vCPUs (Intel Xeon).", "relaxations with a learned potential, and not DFT (134 atoms): 44 s on one shared H100.", "rev-vdW-DF2 relaxation of a slab, 5 runs (112 to 134 atoms): 67 to 833 s each on 16 vCPUs (AMD EPYC, Intel Xeon).", "rev-vdW-DF2 single point on a slab, with a search for lower electronic states, 3 runs (112 to 134 atoms): 44 to 496 s each on 16 vCPUs (AMD EPYC).", "r²SCAN+rVV10 single point on a slab, with a search for lower electronic states, 2 runs (112 to 134 atoms): 156 to 207 s each on 16 vCPUs (AMD EPYC).", "optB88-vdW single point on a slab, with a search for lower electronic states, 2 runs (112 to 134 atoms): 58 to 70 s each on 16 vCPUs (AMD EPYC).", "RPBE single point on a slab, with a search for lower electronic states, 2 runs (112 to 134 atoms): 45 to 89 s each on 16 vCPUs (AMD EPYC, Intel Xeon).", "rev-vdW-DF2 force constants of an adsorbate by finite differences in the DFT code, 4 runs (134 atoms): 1,114 to 2,626 s each on 16 vCPUs (Intel Xeon)."]}